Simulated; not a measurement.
{"formula": "NaCe2(PO4)3", "space_group": "Cc", "property": "relaxed structure and formation energy", "method": {"name": "r²SCAN", "program": "dft", "known_error": "On oxides and halides in our tests, it missed measured formation enthalpies by 0.07 eV per atom and volumes by 1% on average. Its competing phases and elements may have used any of our builds. Put on one zero, their energies agreed within 0.13 meV per atom in nine of ten, but about one magnetic run in fifty ended in another state."}, "notes": ["A learned potential took the relaxation's first steps, and DFT finished it. No distortion of lower symmetry was looked for, except any that an order of spins or orbitals brings, so the crystal may be unstable against one.", "The hull is built from a list of measured and predicted phases of these elements, in the same method. Most of those were relaxed by a learned potential and then loosely by DFT, which in a few left the potential's cell as it was.", "A label such as Ce1 counts that element's sites, in the structure's order.", "The formation energy is relative to bcc Na, fcc Ce, black P (measured enthalpies usually start from red P or else from white P, which lies higher) and O₂ molecules.", "Our list of phases has no other structure of this formula, so none was compared.", "The gap in r²SCAN is typically 20 to 30% too narrow, by our tests."], "structure": {"cell": {"a": 17.28, "b": 6.702, "c": 8.036, "beta": 101.2}, "sites": [["Na", "4a", -0.0038, 0.11, -0.0114], ["Ce", "4a", 0.1109, 0.4011, 0.6588], ["Ce", "4a", 0.3058, 0.091, 0.5831], ["P", "4a", 0.1466, 0.09, 0.3113], ["P", "4a", 0.2677, 0.4139, 0.9355], ["P", "4a", 0.4603, 0.0998, 0.8567], ["O", "4a", 0.027, 0.4436, 0.8685], ["O", "4a", 0.0931, 0.0932, 0.7827], ["O", "4a", 0.1091, 0.2588, 0.1954], ["O", "4a", 0.1592, 0.1492, 0.5013], ["O", "4a", 0.1807, 0.4561, 0.9493], ["O", "4a", 0.2319, 0.0464, 0.2932], ["O", "4a", 0.2554, 0.3494, 0.7463], ["O", "4a", 0.3024, 0.2453, 0.0534], ["O", "4a", 0.3183, 0.3985, 0.4632], ["O", "4a", 0.3822, 0.0057, 0.3696], ["O", "4a", 0.4395, 0.1994, 0.682], ["O", "4a", 0.4905, 0.2442, 0.003]], "relaxed_in": "r²SCAN", "before_relaxation": {"source": "a guess, made by putting other elements into another crystal's structure, and relaxing or resizing it with learned potentials", "space_group": "Cc", "cell": {"a": 17.322, "b": 6.718, "c": 8.078, "beta": 101.3}, "sites": [["Na", "4a", 0, 0.1113, 0], ["Ce", "4a", 0.1107, 0.3984, 0.659], ["Ce", "4a", 0.3059, 0.0936, 0.5831], ["P", "4a", 0.1482, 0.0931, 0.3098], ["P", "4a", 0.2653, 0.4111, 0.9374], ["P", "4a", 0.4603, 0.096, 0.8566], ["O", "4a", 0.0256, 0.4386, 0.8645], ["O", "4a", 0.095, 0.0902, 0.7794], ["O", "4a", 0.1095, 0.2613, 0.1963], ["O", "4a", 0.161, 0.1495, 0.4992], ["O", "4a", 0.1787, 0.4518, 0.951], ["O", "4a", 0.2331, 0.0516, 0.2903], ["O", "4a", 0.2527, 0.3498, 0.7477], ["O", "4a", 0.2999, 0.2406, 0.0508], ["O", "4a", 0.3158, 0.4029, 0.4676], ["O", "4a", 0.3827, 0.0071, 0.3718], ["O", "4a", 0.4389, 0.1991, 0.6847], ["O", "4a", 0.4922, 0.2398, 0.0014]]}}, "values": {"formation_energy_eV_per_atom": -2.899, "energy_above_hull_meV_per_atom": 0, "cohesive_energy_eV_per_atom": 5.86, "band_gap_eV": 1.32, "gap_is_direct": false, "least_direct_gap_eV": 1.35, "density_g_per_cm3": 4.28, "volume_Å3_per_atom": 12.68, "magnetic_order": "none", "dimensions_of_bonding": 3, "is_polar": true, "nearest_neighbours_Å": {"P–O": 1.52, "Ce–O": 2.27, "Na–O": 2.37}, "neighbours": {"Na": "7 O (5 at 2.37 to 2.58 and 2 at 2.95 to 3.04 Å) [2 more O at 3.27 to 3.29 Å]", "Ce1 and Ce2": "9 O at 2.27 to 2.70 Å", "P1, P2 and P3": "4 O at 1.52 to 1.56 Å", "O1": "1 P at 1.55 Å, 2 Ce at 2.44 and 2.70 Å and 1 Na at 2.53 Å", "O2": "1 P at 1.53 Å, 1 Ce at 2.34 Å and 2 Na at 2.58 and 2.95 Å", "O3, O11 and O12": "1 P at 1.53 Å, 1 Ce at 2.30 to 2.41 Å and 1 Na at 2.37 to 2.51 Å", "O4, O5, O6, O7 and O10": "1 P at 1.54 to 1.56 Å and 2 Ce at 2.36 to 2.52 Å", "O8": "1 P at 1.52 Å and 1 Ce at 2.27 Å", "O9": "1 P at 1.52 Å, 1 Ce at 2.30 Å and 1 Na at 3.04 Å"}, "shortest_distances_of_other_pairs_Å": {"Na–P": 3.3, "Na–Ce": 3.94}, "lowest_mixture_of_other_formulas": [{"formula": "Ce2O(PO4)2", "space_group": "Cmce", "share_of_atoms": 0.722, "formation_energy_eV_per_atom": -3.044, "structure_is_by_analogy": true}, {"formula": "NaPO3", "space_group": "P-1", "share_of_atoms": 0.278, "formation_energy_eV_per_atom": -2.407, "structure_is_from": "the Materials Project"}], "energy_above_that_mixture_meV_per_atom": -32}, "notes_on_the_results": {"notes": ["Through its 7 O, Na shares edges with 4 Ce and 1 P, and corners with 2 Na and 5 P. Through its 9 O, Ce1 shares edges with 3 Na, 3 Ce and 2 P, and corners with 5 P. Through its 9 O, Ce2 shares edges with 1 Na, 3 Ce and 2 P, and corners with 5 P. Through its 4 O, P1 shares edges with 1 Na and 1 Ce, and corners with 1 Na and 4 Ce. Through its 4 O, P2 shares an edge with 1 Ce, and corners with 1 Na and 4 Ce. Through its 4 O, P3 shares edges with 2 Ce, and corners with 3 Na and 2 Ce.", "The relaxed crystal is itself among the listed phases, one built by analogy with a form of NaTh₂P₃O₁₂.", "No moments survive from a start with parallel spins.", "The band gap is indirect, from Γ to the zone-boundary point k = (0.5, 0.5, 0). The least direct gap lies at Γ. Here k is in the reciprocal axes of the conventional cell."]}, "run_times": {"relaxation_and_ground_state": ["The learned potential PET-MAD, first guess at the structure, which DFT may not use (36 atoms): 19 s on 4 vCPUs (AMD EPYC).", "r²SCAN single point, 2 runs (36 atoms): 15 s (100 k-points) and 29 s (30 k-points, spin-polarised) on 16 vCPUs.", "r²SCAN relaxation (36 atoms, 30 k-points, 5 steps): 38 s on 16 vCPUs (Intel Xeon).", "r²SCAN single point with band energies, 2 runs (36 atoms, 30 k-points): 12 s (bands at 27 k-points) and 70 s (bands at 64 k-points) on 16 vCPUs.", "Together these used 45 vCPU-minutes."]}}